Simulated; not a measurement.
{"formula": "NaSr2TcH6", "space_group": "Fm-3m", "property": "spin–orbit splittings at the band edges", "method": {"name": "r²SCAN with spin–orbit coupling", "program": "dft", "known_error": "In our tests on 11 semiconductors with no atom heavier than tellurium, r²SCAN's split-off energies were typically 5% under the measured ones (in Carrier and Wei, arXiv:cond-mat/0403409), while its gaps are usually too narrow, and its spin splittings have had only one test against measurement (Sakano et al., arXiv:1205.3005)."}, "notes": ["The bands, and so the gap, were made self-consistent with spin–orbit coupling, with no atom moved.", "The crystal has an inversion, which with time reversal keeps every level twofold, so no band's spins are split.", "The remaining notes are on the crystal's structure and ground state.", "The gap in r²SCAN is typically 20 to 30% too narrow, by our tests."], "structure": {"cell": {"a": 7.836}, "sites": [["Na", "4a", 0, 0, 0], ["Sr", "8c", 0.25, 0.25, 0.25], ["Tc", "4b", 0.5, 0.5, 0.5], ["H", "24e", 0.2718, 0, 0]], "relaxed_in": "r²SCAN", "starting_structure": "a calculated one from the Open Quantum Materials Database"}, "values": {"r²SCAN_gap_without_the_coupling_eV": 1.88, "r²SCAN_gap_with_the_coupling_eV": 1.85, "valence_top_at": "X", "conduction_bottom_at": "X", "valence_spin_splitting_meV": 0, "valence_spin_splitting_coefficient_α_eV_Å": 0, "conduction_spin_splitting_meV": 0, "conduction_spin_splitting_coefficient_α_eV_Å": 0}, "ground_state": {"method": "r²SCAN", "program": "dft", "energy_above_hull_meV_per_atom": 0, "magnetic_order": "none"}, "notes_on_the_results": {"notes": ["Without the coupling, the valence edge at W has three levels within 275 meV. With it, the second pair of levels there lies 268 meV lower than the first, and the third 320 meV lower. The closest fit to one threefold level has a split-off energy of 98 meV, with the reverse of the coupling's sign in p orbitals. That doesn't count as a value, since unrelated levels can fit an energy so far under their spread by chance.", "Without the coupling, the conduction edge isn't a threefold level that lies clear of the other bands, so it gets no split-off energy."]}, "run_times": {"this_property": ["r²SCAN+SOC single point with band energies (10 atoms, 4×4×4 k-mesh, with a search for the band edges over many further k-points): 3 s on 16 vCPUs (Intel Xeon)."]}}